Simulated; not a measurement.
{"formula": "Tl3CeY2Te6", "space_group": "C2/m", "property": "electric field gradients and quadrupole couplings", "method": {"name": "r²SCAN+rVV10", "program": "dft", "known_error": "In our tests on 74 crystals, none a known magnet or with a U, 83 quadrupole couplings lay typically 10% from the measured ones, but small ones can be far off, and in four salts with nearly degenerate d orbitals Fe's Mössbauer splittings were mostly 1.6 to 3 times too large."}, "notes": ["The gradients are for atoms at rest. Vzz is the tensor's principal value of largest size. A site's number counts its element's sites in the structure's order.", "Spin–orbit coupling is left out, which can move the gradients at and beside Tl, Ce and Te. In our tests it moved some heavy elements' by next to nothing, and Bi's in Bi₂Se₃ by over half.", "We haven't compared a gradient at Tl1 and Tl2 with measurement, so the known error doesn't cover it.", "The gradients are those of the magnetic state, whose order, uneven filling of the orbitals or slight distortion can give a site a gradient or an asymmetry that the structure's symmetry forbids. Where it makes a site's atoms differ, the largest is given.", "The remaining notes are on the crystal's structure and ground state.", "r²SCAN leaves the 4f electron of trivalent Ce at the Fermi level, which can make an insulator a metal. A partly filled 4f shell has several states in r²SCAN, and a calculation can end in one that is up to 0.1 eV per atom above the lowest.", "r²SCAN+rVV10 can choose the wrong magnetic order, or give one to a crystal that really has none."], "caution": "Some of these results are doubtful; see the notes after them.", "values": {"sites": {"Tl1": {"Vzz_1e21_V_per_m2": -4.9, "asymmetry": 0.31}, "Tl2": {"Vzz_1e21_V_per_m2": -3.35, "asymmetry": 0.66}, "Ce": {"Vzz_1e21_V_per_m2": null}, "Y": {"Vzz_1e21_V_per_m2": -0.33, "asymmetry": 0.73}, "Te1": {"Vzz_1e21_V_per_m2": 3.64, "asymmetry": 0.93, "Vzz_axis": "at 51° to its shortest bond (to Y)"}, "Te2": {"Vzz_1e21_V_per_m2": 3.84, "asymmetry": 0.82, "Vzz_axis": "at 50° to its shortest bond (to Y)"}}}, "structure": {"cell": {"a": 7.75, "b": 13.418, "c": 8.473, "beta": 107.75}, "sites": [["Tl", "2a", 0, 0, 0], ["Tl", "4g", 0, 0.3362, 0], ["Ce", "2d", 0, 0.5, 0.5], ["Y", "4h", 0, 0.1671, 0.5], ["Te", "4i", 0.2296, 0, 0.7163], ["Te", "8j", 0.2443, 0.3289, 0.7193]], "relaxed_in": "r²SCAN+rVV10", "starting_structure": "a calculated one from the Alexandria database"}, "ground_state": {"method": "r²SCAN+rVV10", "program": "dft", "energy_above_hull_meV_per_atom": 2, "magnetic_order": "antiferromagnetic", "kind_of_order_is_decided_in_this_method": false}, "notes_on_the_results": {"notes": ["In 10²¹ V/m², Vzz comes out as +0.77 (asymmetry 0.86) at Ce. That isn't given as a value, since the f shell may be partly filled, and this calculation can't be relied on for which of its orbitals are filled.", "By Löwdin's projections, Te1's p orbital along the axis of Vzz holds 1.50 electrons, and the two across it 1.54 each on average; Te2's p orbital along the axis of Vzz holds 1.51 electrons, and the two across it 1.54 each on average. These counts move charge from anions to cations, so they compare only between sites with like neighbours, and to about 0.03 electron. In our tests an imbalance of under 0.2 electron followed the gradient poorly.", "Where the asymmetry is near 1, Vzz's sign and axis say little.", "The remaining notes are on the crystal's structure and ground state.", "The magnetic order is undecided, since the states that were compared may fill their orbitals differently.", "Beside the open 4f shell of trivalent Ce, the gap in r²SCAN+rVV10 usually opens at the 4f levels, and one of this size was typically a third of HSE06's in our tests."]}, "run_times": {"this_property": ["r²SCAN+rVV10 single point with electric field gradients (24 atoms, 50 k-points, spin-polarised): 5.6 min on 16 vCPUs (Intel Xeon).", "r²SCAN+rVV10 single point (24 atoms, 50 k-points, spin-polarised): 3.1 min on 16 vCPUs (AMD EPYC).", "Together these used 2.3 vCPU-hours."]}}